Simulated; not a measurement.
{"formula": "Cu(IO3)(OH)", "space_group": "Pnma", "property": "infrared spectrum", "method": {"name": "r²SCAN+rVV10, from the harmonic vibrations at Γ and the Born charges, with those charges from Berry phases, and with the electronic permittivity in HSE06", "program": "dft", "known_error": "In our tests of r²SCAN on 200 measured infrared and Raman lines of 41 crystals, half of the frequencies were within 1.6% and nine in ten within 7%, soft ones worst, but no intensity was compared with a measurement; none of those tests was on a magnet."}, "notes": ["In our tests HSE06's electronic permittivity was 5% below the measured one in MnO, and 7 to 25% below PBEsol+U's in four oxides.", "By symmetry, the optical modes are 11Ag + 7B1g + 11B2g + 7B3g, seen in Raman spectra alone; 13B1u + 9B2u + 13B3u, seen in infrared spectra alone; and 10Au, seen in neither.", "Only a few kinds of bond are examined in naming a mode's motion, so it may also stretch others.", "The lines are at their harmonic, transverse frequencies. Stability away from Γ wasn't calculated. Intensities are areas, averaged over directions and for a mole of the formula as it's written. A relative one has the largest as 100, and is null where symmetry forbids the line. Brackets give the direction of the field that is absorbed. Only the main shares of the kinetic energy are given.", "Harmonic stretches of bonds to H lie several per cent above the real ones.", "The values leave out spin–orbit coupling.", "The remaining notes are on the crystal's structure and ground state.", "Without a U, the gap in r²SCAN+rVV10 of a compound with moments on an open d shell can be several times too narrow.", "r²SCAN+rVV10 can choose the wrong magnetic order, or give one to a crystal that really has none."], "caution": "Some of these results are doubtful; see the notes after them.", "structure": {"cell": {"a": 10.945, "b": 6.753, "c": 4.479}, "sites": [["Cu", "4a", 0, 0, 0], ["H", "4c", -0.0051, 0.25, 0.4107], ["I", "4c", 0.2397, 0.25, 0.0245], ["O", "4c", 0.0254, 0.25, 0.2042], ["O", "4c", 0.3797, 0.25, 0.8098], ["O", "8d", 0.1592, 0.051, 0.8149]], "relaxed_in": "r²SCAN+rVV10", "starting_structure": "a measured one from the Crystallography Open Database"}, "values": {"infrared_active_lines": 35, "strongest_line_cm-1": 3382, "its_intensity_km_per_mol": 971, "total_intensity_km_per_mol": 5282, "highest_polar_longitudinal_frequency_cm-1": 3410, "lines": [{"frequency_cm-1": 58, "symmetry": "Au", "relative_intensity": null, "raman_active": false, "kinetic_energy": "Cu 81%, O 18%"}, {"frequency_cm-1": 66, "symmetry": "Ag", "relative_intensity": null, "raman_active": true, "kinetic_energy": "I 79%, O 21%"}, {"frequency_cm-1": 72, "symmetry": "B2u (∥ b)", "relative_intensity": 0, "raman_active": false, "kinetic_energy": "Cu 74%"}, {"frequency_cm-1": 72, "symmetry": "B3u (∥ a)", "relative_intensity": 3, "raman_active": false, "kinetic_energy": "Cu 70%, O 28%"}, {"frequency_cm-1": 82, "symmetry": "B3g", "relative_intensity": null, "raman_active": true, "kinetic_energy": "I 74%, O 26%"}, {"frequency_cm-1": 91, "symmetry": "B1u (∥ c)", "relative_intensity": 0, "raman_active": false, "kinetic_energy": "I 59%, Cu 24%, O 17%"}, {"frequency_cm-1": 109, "symmetry": "Au", "relative_intensity": null, "raman_active": false, "kinetic_energy": "I 40%, Cu 34%, O 25%"}, {"frequency_cm-1": 112, "symmetry": "B2g", "relative_intensity": null, "raman_active": true, "kinetic_energy": "I 79%, O 21%"}, {"frequency_cm-1": 116, "symmetry": "B3u (∥ a)", "relative_intensity": 0, "raman_active": false, "kinetic_energy": "I 80%, O 18%"}, {"frequency_cm-1": 123, "symmetry": "B1u (∥ c)", "relative_intensity": 0, "raman_active": false, "kinetic_energy": "Cu 62%, I 31%"}, {"frequency_cm-1": 129, "symmetry": "Au", "relative_intensity": null, "raman_active": false, "kinetic_energy": "Cu 54%, O 30%, I 15%"}, {"frequency_cm-1": 130, "symmetry": "B2u (∥ b)", "relative_intensity": 0, "raman_active": false, "kinetic_energy": "Cu 74%, O 24%"}, {"frequency_cm-1": 132, "symmetry": "B1g", "relative_intensity": null, "raman_active": true, "kinetic_energy": "O 73%, I 27%"}, {"frequency_cm-1": 134, "symmetry": "Ag", "relative_intensity": null, "raman_active": true, "kinetic_energy": "I 82%, O 18%"}, {"frequency_cm-1": 136, "symmetry": "B2g", "relative_intensity": null, "raman_active": true, "kinetic_energy": "I 77%, O 22%"}, {"frequency_cm-1": 162, "symmetry": "B1g", "relative_intensity": null, "raman_active": true, "kinetic_energy": "O 60%, I 40%"}, {"frequency_cm-1": 166, "symmetry": "B1u (∥ c)", "relative_intensity": 2, "raman_active": false, "kinetic_energy": "Cu 69%, O 15%"}, {"frequency_cm-1": 173, "symmetry": "B3u (∥ a)", "relative_intensity": 0, "raman_active": false, "kinetic_energy": "Cu 68%, O 19%"}, {"frequency_cm-1": 174, "symmetry": "Au", "relative_intensity": null, "raman_active": false, "kinetic_energy": "O 75%, Cu 24%"}, {"frequency_cm-1": 201, "symmetry": "B3g", "relative_intensity": null, "raman_active": true, "kinetic_energy": "O 86%"}, {"frequency_cm-1": 206, "symmetry": "B2u (∥ b)", "relative_intensity": 5, "raman_active": false, "kinetic_energy": "O 47%, I 27%, Cu 26%"}, {"frequency_cm-1": 209, "symmetry": "B3g", "relative_intensity": null, "raman_active": true, "kinetic_energy": "O 99%"}, {"frequency_cm-1": 223, "symmetry": "B2u (∥ b)", "relative_intensity": 9, "raman_active": false, "kinetic_energy": "O 80%, Cu 20%"}, {"frequency_cm-1": 228, "symmetry": "B2g", "relative_intensity": null, "raman_active": true, "kinetic_energy": "O 97%"}, {"frequency_cm-1": 229, "symmetry": "Ag", "relative_intensity": null, "raman_active": true, "kinetic_energy": "O 95%"}, {"frequency_cm-1": 239, "symmetry": "Au", "relative_intensity": null, "raman_active": false, "kinetic_energy": "O 53%, Cu 46%"}, {"frequency_cm-1": 239, "symmetry": "B3u (∥ a)", "relative_intensity": 6, "raman_active": false, "kinetic_energy": "O 57%, Cu 34%"}, {"frequency_cm-1": 245, "symmetry": "B1g", "relative_intensity": null, "raman_active": true, "kinetic_energy": "O 80%, I 20%"}, {"frequency_cm-1": 248, "symmetry": "B1u (∥ c)", "relative_intensity": 0, "raman_active": false, "kinetic_energy": "O 51%, Cu 37%"}, {"frequency_cm-1": 253, "symmetry": "B2u (∥ b)", "relative_intensity": 3, "raman_active": false, "kinetic_energy": "O 59%, Cu 41%"}, {"frequency_cm-1": 260, "symmetry": "Au", "relative_intensity": null, "raman_active": false, "kinetic_energy": "O 49%, I 29%, Cu 22%"}, {"frequency_cm-1": 268, "symmetry": "B1u (∥ c)", "relative_intensity": 3, "raman_active": false, "kinetic_energy": "O 92%"}, {"frequency_cm-1": 282, "symmetry": "B3u (∥ a)", "relative_intensity": 6, "raman_active": false, "kinetic_energy": "O 53%, Cu 38%"}, {"frequency_cm-1": 297, "symmetry": "Ag", "relative_intensity": null, "raman_active": true, "kinetic_energy": "O 93%", "motion": "shifts OH groups"}, {"frequency_cm-1": 298, "symmetry": "B2g", "relative_intensity": null, "raman_active": true, "kinetic_energy": "O 92%", "motion": "shifts OH groups"}, {"frequency_cm-1": 323, "symmetry": "Ag", "relative_intensity": null, "raman_active": true, "kinetic_energy": "O 88%"}, {"frequency_cm-1": 336, "symmetry": "B1u (∥ c)", "relative_intensity": 4, "raman_active": false, "kinetic_energy": "O 58%, Cu 30%"}, {"frequency_cm-1": 336, "symmetry": "B3u (∥ a)", "relative_intensity": 18, "raman_active": false, "kinetic_energy": "O 74%, Cu 18%", "motion": "shifts OH groups"}, {"frequency_cm-1": 354, "symmetry": "B1u (∥ c)", "relative_intensity": 6, "raman_active": false, "kinetic_energy": "O 85%"}, {"frequency_cm-1": 364, "symmetry": "B3u (∥ a)", "relative_intensity": 12, "raman_active": false, "kinetic_energy": "O 71%, I 17%"}, {"frequency_cm-1": 366, "symmetry": "B2g", "relative_intensity": null, "raman_active": true, "kinetic_energy": "O 84%"}, {"frequency_cm-1": 378, "symmetry": "B3g", "relative_intensity": null, "raman_active": true, "kinetic_energy": "O 96%"}, {"frequency_cm-1": 383, "symmetry": "B1g", "relative_intensity": null, "raman_active": true, "kinetic_energy": "O 96%"}, {"frequency_cm-1": 396, "symmetry": "B2g", "relative_intensity": null, "raman_active": true, "kinetic_energy": "O 92%"}, {"frequency_cm-1": 411, "symmetry": "Ag", "relative_intensity": null, "raman_active": true, "kinetic_energy": "O 91%", "motion": "shifts OH groups"}, {"frequency_cm-1": 459, "symmetry": "B2u (∥ b)", "relative_intensity": 13, "raman_active": false, "kinetic_energy": "O 80%, Cu 18%"}, {"frequency_cm-1": 464, "symmetry": "B1u (∥ c)", "relative_intensity": 8, "raman_active": false, "kinetic_energy": "O 64%, Cu 30%"}, {"frequency_cm-1": 471, "symmetry": "Au", "relative_intensity": null, "raman_active": false, "kinetic_energy": "O 81%, Cu 18%"}, {"frequency_cm-1": 475, "symmetry": "Ag", "relative_intensity": null, "raman_active": true, "kinetic_energy": "O 96%"}, {"frequency_cm-1": 477, "symmetry": "B3g", "relative_intensity": null, "raman_active": true, "kinetic_energy": "O 96%", "motion": "shifts OH groups"}, {"frequency_cm-1": 482, "symmetry": "B3u (∥ a)", "relative_intensity": 5, "raman_active": false, "kinetic_energy": "O 69%, Cu 24%", "motion": "shifts OH groups"}, {"frequency_cm-1": 490, "symmetry": "B1g", "relative_intensity": null, "raman_active": true, "kinetic_energy": "O 97%"}, {"frequency_cm-1": 494, "symmetry": "B2g", "relative_intensity": null, "raman_active": true, "kinetic_energy": "O 97%"}, {"frequency_cm-1": 497, "symmetry": "B3u (∥ a)", "relative_intensity": 16, "raman_active": false, "kinetic_energy": "O 88%"}, {"frequency_cm-1": 514, "symmetry": "B2u (∥ b)", "relative_intensity": 16, "raman_active": false, "kinetic_energy": "O 73%, Cu 21%", "motion": "shifts OH groups"}, {"frequency_cm-1": 514, "symmetry": "Au", "relative_intensity": null, "raman_active": false, "kinetic_energy": "O 74%, Cu 21%", "motion": "shifts OH groups"}, {"frequency_cm-1": 523, "symmetry": "B1u (∥ c)", "relative_intensity": 8, "raman_active": false, "kinetic_energy": "O 87%"}, {"frequency_cm-1": 617, "symmetry": "B2u (∥ b)", "relative_intensity": 92, "raman_active": false, "kinetic_energy": "O 92%", "motion": "stretches I–O"}, {"frequency_cm-1": 625, "symmetry": "B3g", "relative_intensity": null, "raman_active": true, "kinetic_energy": "O 91%", "motion": "stretches I–O"}, {"frequency_cm-1": 653, "symmetry": "Ag", "relative_intensity": null, "raman_active": true, "kinetic_energy": "O 91%", "motion": "stretches I–O"}, {"frequency_cm-1": 660, "symmetry": "B1u (∥ c)", "relative_intensity": 9, "raman_active": false, "kinetic_energy": "O 92%", "motion": "stretches I–O"}, {"frequency_cm-1": 669, "symmetry": "Au", "relative_intensity": null, "raman_active": false, "kinetic_energy": "O 89%", "motion": "stretches I–O"}, {"frequency_cm-1": 674, "symmetry": "B1g", "relative_intensity": null, "raman_active": true, "kinetic_energy": "O 87%", "motion": "stretches I–O"}, {"frequency_cm-1": 697, "symmetry": "B3u (∥ a)", "relative_intensity": 62, "raman_active": false, "kinetic_energy": "O 75%, H 19%", "motion": "stretches I–O"}, {"frequency_cm-1": 730, "symmetry": "B2g", "relative_intensity": null, "raman_active": true, "kinetic_energy": "O 90%", "motion": "stretches I–O"}, {"frequency_cm-1": 760, "symmetry": "Ag", "relative_intensity": null, "raman_active": true, "kinetic_energy": "O 89%", "motion": "stretches I–O"}, {"frequency_cm-1": 762, "symmetry": "B3u (∥ a)", "relative_intensity": 28, "raman_active": false, "kinetic_energy": "O 89%", "motion": "stretches I–O"}, {"frequency_cm-1": 771, "symmetry": "B1u (∥ c)", "relative_intensity": 5, "raman_active": false, "kinetic_energy": "O 89%", "motion": "stretches I–O"}, {"frequency_cm-1": 771, "symmetry": "B2g", "relative_intensity": null, "raman_active": true, "kinetic_energy": "H 86%", "motion": "turns OH groups"}, {"frequency_cm-1": 771, "symmetry": "Ag", "relative_intensity": null, "raman_active": true, "kinetic_energy": "H 86%", "motion": "turns OH groups"}, {"frequency_cm-1": 797, "symmetry": "B3u (∥ a)", "relative_intensity": 3, "raman_active": false, "kinetic_energy": "H 68%, O 27%", "motion": "turns OH groups"}, {"frequency_cm-1": 799, "symmetry": "B2g", "relative_intensity": null, "raman_active": true, "kinetic_energy": "O 84%", "motion": "stretches I–O"}, {"frequency_cm-1": 805, "symmetry": "B1u (∥ c)", "relative_intensity": 0, "raman_active": false, "kinetic_energy": "H 85%", "motion": "turns OH groups"}, {"frequency_cm-1": 1024, "symmetry": "Au", "relative_intensity": null, "raman_active": false, "kinetic_energy": "H 93%", "motion": "turns OH groups"}, {"frequency_cm-1": 1025, "symmetry": "B2u (∥ b)", "relative_intensity": 6, "raman_active": false, "kinetic_energy": "H 93%", "motion": "turns OH groups"}, {"frequency_cm-1": 1046, "symmetry": "B1g", "relative_intensity": null, "raman_active": true, "kinetic_energy": "H 94%", "motion": "turns OH groups"}, {"frequency_cm-1": 1046, "symmetry": "B3g", "relative_intensity": null, "raman_active": true, "kinetic_energy": "H 94%", "motion": "turns OH groups"}, {"frequency_cm-1": 3370, "symmetry": "B3u (∥ a)", "relative_intensity": 95, "raman_active": false, "kinetic_energy": "H 94%", "motion": "stretches O–H"}, {"frequency_cm-1": 3372, "symmetry": "Ag", "relative_intensity": null, "raman_active": true, "kinetic_energy": "H 94%", "motion": "stretches O–H"}, {"frequency_cm-1": 3381, "symmetry": "B2g", "relative_intensity": null, "raman_active": true, "kinetic_energy": "H 94%", "motion": "stretches O–H"}, {"frequency_cm-1": 3382, "symmetry": "B1u (∥ c)", "relative_intensity": 100, "raman_active": false, "kinetic_energy": "H 94%", "motion": "stretches O–H"}]}, "ground_state": {"method": "r²SCAN+rVV10", "program": "dft", "energy_above_hull_meV_per_atom": 0, "magnetic_order": "antiferromagnetic"}, "notes_on_the_results": {"notes": ["The second strongest line, at 3370 cm⁻¹, is 95% as strong as the strongest, so a small error could make them change places.", "The Born charges, as means over directions and each element's atoms, are 1.92 for Cu, 0.62 for H, 4.27 for I and −1.70 for O. A line's dipole needn't follow from the mean Born charges, since their principal values run from 1.24 to 2.67 for Cu, from 0.12 to 1.38 for H, from 2.87 to 5.18 for I and from −2.96 to −0.86 for O.", "The remaining notes are on the crystal's structure and ground state.", "Its cell's c ends 6% shorter than in the measured structure from which it began. The calculation leaves out thermal and zero-point expansion."]}, "run_times": {"this_property": ["r²SCAN+rVV10 finite-difference Γ-point phonons with their ground state (28 atoms, 48 k-points, spin-polarised): 34 min on 16 vCPUs (Intel Xeon).", "r²SCAN+rVV10 single point with Berry-phase polarisation, 26 runs (28 atoms, 105 k-points, spin-polarised): 32 to 77 s each on 16 vCPUs, summing to 19 min.", "HSE06 single point (28 atoms, 12 k-points, spin-polarised): 38 s on 16 vCPUs (AMD EPYC).", "HSE06 DFPT permittivity and Born charges with their ground state (28 atoms, 12 k-points, further k-points of its own for the field's response, spin-polarised): 5.5 min on 32 vCPUs (AMD EPYC).", "Together these used 17 vCPU-hours."]}}